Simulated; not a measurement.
{"formula": "FeSn", "space_group": "P6/mmm", "property": "dilute substitutional solute", "of": {"solute": "Si"}, "method": {"name": "r²SCAN supercell, relaxed in a fixed cell and corrected for its strain", "program": "dft", "known_error": "In pure non-magnetic metals, plain r²SCAN missed 22 measured heats of solution by 0.13 eV on average and up to 0.5, 32 changes of volume by 0.6 Å³ and up to 3.8, with transition metals' the worst, and 18 bindings with a vacancy by 0.07 eV and up to 0.2, and all three heats at saturation were 0.3 to 0.7 eV too high; no compound was checked; no magnet was checked in this functional."}, "notes": ["One atom of Si took the place of one of Sn or Fe in a ferromagnetic supercell of 48 atoms that repeats every 10.5 Å, and the atoms were relaxed in the fixed cell. Each of three unlike sites was calculated.", "An element's sites are numbered in the order in which the structure lists them.", "The values leave out spin–orbit coupling.", "The remaining notes are on the crystal's structure and ground state.", "r²SCAN puts the magnetic metals Cr, Fe and Co too low in energy beside many of their compounds, so one that has been made can seem unstable, most of all where that element is among its competing phases. r²SCAN puts grey tin, the reference for Sn, about 0.1 eV per atom too far below white tin, the metal (against the real difference in Mehl et al., arXiv:2010.07168). So a metal's formation energy can be about 0.1 eV too high for each Sn atom, as our fit to measured intermetallics also finds, with a wide scatter. That changes its energy above the hull only where elemental Sn is a competing phase.", "r²SCAN can give a metal moments that are too large, or that the real one lacks, and can choose the wrong order."], "values": {"replaces": "Sn", "site": ["Sn", "2d", "1/3", "2/3", 0.5], "heat_of_solution_from_its_element_eV": 0.17, "chemical_potential_of_the_replaced_atom_for_that_heat_from_its_element_eV": 0.0, "heat_of_solution_at_saturation_eV": 1.26, "change_of_volume_Å3_per_solute_atom": -10.1}, "structure": {"cell": {"a": 5.31, "c": 4.515}, "sites": [["Fe", "3f", 0.5, 0, 0], ["Sn", "1a", 0, 0, 0], ["Sn", "2d", "1/3", "2/3", 0.5]], "relaxed_in": "r²SCAN", "starting_structure": "a measured one from the Crystallography Open Database"}, "ground_state": {"method": "r²SCAN", "program": "dft", "energy_above_hull_meV_per_atom": 69, "magnetic_order": "ferromagnetic"}, "notes_on_the_results": {"notes": ["Its heat of solution on Sn2 is 0.17 eV, counted from Si (space group Fd-3m). By these energies the host lies above a mixture of other phases, and so can't grow in equilibrium. The conditions that those would set stand in for its growth, with a chemical potential, counted from the element at 0 K, of 0.00 eV for Sn. The heat would be 0.19 eV on Sn1 and 1.66 eV on Fe. At saturation the heat on Sn2 is 1.26 eV, with chemical potentials, counted from the elements at 0 K, of −1.09 eV for Si and 0.00 eV for Sn, in equilibrium with elemental Fe, elemental Sn and solid Fe₁₇Si from our own calculations. That heat depends on how stable solid Fe₁₇Si really is, for which only a predicted structure was used. The higher the heat at saturation, the less dissolves. The host lies 69 meV per atom above its competing phases of other formulas, and is taken as level with them for the chemical potentials, which is a convention: setting them by the host and some of those phases could move a heat by many times that much.", "With the Si on Sn2, relaxing moves the nearest atoms: 6 Fe by 0.10 Å inwards; 3 Sn by 0.07 Å inwards. The Si stays on the site, and as nearest neighbours has 6 Fe at 2.63 Å and 3 Sn at 2.99 Å. By the cell's stress and the host's bulk modulus, each atom of Si would shrink the crystal by 10.1 Å³, or 55% of a mean atom's volume. For the fixed cell's strain, 0.02 eV has been taken off its energy there. The Si has next to no moment. It changes the crystal's net moment by +0.14 μB.", "On Sn1 the Si would change the volume by −9.3 Å³, has a moment of 0.15 μB against the host's, and has 6 Fe at 2.55 Å. On Fe it would change the volume by +6.3 Å³, has next to no moment, and has 4 Fe at 2.59 Å and 6 Sn at 2.71 to 2.82 Å.", "No site between the atoms was calculated. Each cell was relaxed again after the Si had been pushed 0.3 Å off its place, so that no symmetry could hold it. That gained no more than 0.02 eV. A lower form may still have been missed. Zero-point motion and the entropy of vibrations are left out."]}, "run_times": {"this_property": ["Choice of a supercell: 3 s on 16 vCPUs (Intel Xeon).", "r²SCAN single point (6 atoms, 1,536 k-points, spin-polarised): 33 s on 4 vCPUs (AMD EPYC).", "r²SCAN single point, 2 runs (6 atoms, 1,536 k-points, spin-polarised): 57 to 58 s each on 4 vCPUs (AMD EPYC).", "r²SCAN single point, 3 runs (48 atoms, 192 k-points, spin-polarised): 2.6 to 4.0 min each on 16 vCPUs (AMD EPYC), summing to 10 min.", "r²SCAN relaxation in a fixed cell, 9 runs (48 atoms, 3×3×3 k-mesh, spin-polarised): from 47 s (3 steps) to 3.5 min (5 steps) on 16 vCPUs (AMD EPYC), summing to 15 min.", "Together these used 7.0 vCPU-hours.", "Its runs, timed or not, include those on the perfect crystal, but not any shared ones behind its elements' energies and its competing phases."]}}